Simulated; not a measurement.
{"formula": "Cu2MgTiS4", "space_group": "I-42m", "property": "point defect", "of": {"defect": "Al on Ti's site"}, "method": {"name": "HSE06 supercell at one k-point, with the atoms held where r²SCAN left them after a search in PBEsol, and corrected for its size", "program": "VASP 6.6.1, with our DFT code for the band gap and the permittivities, and pydefect 0.10.1 for the correction"}, "notes": ["Charges from +1 to −1 were calculated, in a supercell of 48 atoms whose images lie 10.1 Å apart. There, at one mean-value k-point, away from Γ, VASP relaxed eight defect structures with PBEsol, and then, with r²SCAN, the best at each charge that the defect held. A relaxation stops, often at its first step in the second functional, once it is predicted to gain under 4 meV more in the first or 8 meV in the second, and that gain is counted. One that runs out of steps may have up to 50 meV left. The size correction (after Kumagai and Oba) uses a static permittivity of 11.0 to 13.0 by axis.", "Only the nearest neighbours are listed, so longer bonds may be left out.", "The remaining notes are on the crystal's structure and ground state.", "r²SCAN puts Cu's and Ag's filled d levels too high, so such a compound's gap is typically 0.6 to 1.1 eV too narrow, and can close."], "caution": "Some of these results are doubtful; see the notes after them.", "values": {"host_band_gap_eV": 1.95, "stable_charges": [0, -1], "transition_levels": [{"charges": "0/-1", "above_valence_band_eV": null, "below_conduction_band_eV": null}]}, "structure": {"cell": {"a": 5.466, "c": 10.481}, "sites": [["Cu", "4d", 0, 0.5, 0.25], ["Mg", "2a", 0, 0, 0], ["Ti", "2b", 0, 0, 0.5], ["S", "8i", 0.2373, 0.2373, 0.3694]], "relaxed_in": "r²SCAN", "starting_structure": "a calculated one from the Alexandria database"}, "ground_state": {"method": "r²SCAN", "program": "our DFT code", "energy_above_hull_meV_per_atom": 45, "magnetic_order": "none"}, "notes_on_the_results": {"notes": ["VASP then ran HSE06 on two of the defect's structures and on the perfect cell, with the atoms held. Those are the states that were stable in r²SCAN or might become so, and the hybrid hasn't tested any other charge. The valence-band top is the perfect cell's highest level, moved by r²SCAN's step from its k-point to the true top, and the gap of 1.9 eV is HSE06's by our DFT code.", "A carrier is widely spread in the hybrid. In so small a cell its exchange with itself and the size correction then make its level too deep, so that isn't settled. In our tests such acceptors came out 0.15 to 0.35 eV deeper than measured.", "As the Fermi level rises through the gap, the defect's charge goes from 0 to −1. (0/−1) isn't settled, and came out 0.26 eV above the valence-band top and 1.69 eV below the conduction-band bottom. No positive state was found to be stable in the gap.", "Counting from the valence-band top, the study from r²SCAN's energies, in the same gap, has (0/−1) shallow, about 0.16 eV from the valence-band top by a hydrogen-like model.", "At a charge of −1, it has 4 S at 2.25 Å, where Ti had 4 S at 2.29 Å. At a charge of 0, with one unpaired electron and 60% of the atoms' spin on four Cu and three S, it has 4 S at 2.27 Å, where Ti had 4 S at 2.29 Å.", "At a charge of 0 a carrier has a wide orbital, which in so small a cell gains up to 0.14 eV too much by exchange with itself, so it may be bound that much less."], "on_the_method": {"known_error": "Only two deep acceptors' levels were checked, which were 0.06 and 0.13 eV deeper than measured."}}, "run_times": {"this_property": ["Our DFT code, r²SCAN single point (8 atoms, 75 k-points): 9 s on 4 vCPUs (Intel Xeon).", "Our DFT code, HSE06 single point with band energies (8 atoms, 5×5×5 k-mesh, bands at 4 k-points): 45 s on 16 vCPUs (AMD EPYC).", "Our DFT code, r²SCAN single point with band energies (8 atoms, 147 k-points, bands at 4 k-points): 10 s on 4 vCPUs (Intel Xeon).", "Our DFT code, r²SCAN DFPT Γ-point phonons, permittivity and Born charges with their ground state (8 atoms, 147 k-points, further k-points of its own for the field's response): 55 s on 16 vCPUs (Intel Xeon).", "pydefect, finite-size charge corrections, 9 runs: 2 to 3 s each on 4 vCPUs (AMD EPYC), summing to 21 s.", "Its runs, timed or not, include those on the perfect crystal, and the semilocal search for the defect's structures."]}}